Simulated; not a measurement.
{"formula": "Cs2CdSnO4", "space_group": "I-4", "property": "band gap", "method": {"name": "HSE06, without phonons or spin–orbit coupling, but for the values that name the coupling", "program": "dft", "known_error": "In our tests on 31 oxides and halides of Zn, Cd, Ga, In, Ge, Sn or Sb, HSE06's gap was nearly always narrower than the measured one, by 0.55 eV on average."}, "notes": ["The change that spin–orbit coupling makes to the gap is from HSE06 made self-consistent with it."], "values": {"band_gap_eV": 3.38, "gap_type": "direct", "valence_top_at": "Γ", "conduction_bottom_at": "Γ", "least_direct_gap_eV": 3.38, "band_gap_with_spin_orbit_eV": 3.38, "least_direct_gap_with_spin_orbit_eV": 3.38}, "structure": {"cell": {"a": 6.394, "c": 8.29}, "sites": [["Cs", "2a", 0, 0, 0], ["Cs", "2c", 0, 0.5, 0.25], ["Cd", "2b", 0, 0, 0.5], ["Sn", "2d", 0, 0.5, 0.75], ["O", "8g", 0.1275, 0.2726, 0.6245]], "relaxed_in": "r²SCAN", "starting_structure": "a calculated one, made by putting other elements into a structure from the Materials Project or the Crystallography Open Database and relaxing it with the learned potential PET-OMat"}, "ground_state": {"method": "r²SCAN", "program": "dft", "energy_above_hull_meV_per_atom": 49, "band_gap_eV": 2.46, "band_gap_with_spin_orbit_eV": 2.46, "magnetic_order": "none"}, "run_times": {"this_property": ["HSE06 single point, 2 runs (8 atoms): 7 s (3×3×3 k-mesh) and 9 s (4×4×4 k-mesh) on 16 vCPUs.", "HSE06+SOC single point (8 atoms, 3×3×3 k-mesh): 37 s on 16 vCPUs (AMD EPYC).", "Together these used 14 vCPU-minutes."]}}